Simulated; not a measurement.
{"formula": "YMoN3", "space_group": "P2_1/m", "property": "elastic stiffness", "method": {"name": "r²SCAN, from the stresses under strains of about 1% with the atoms relaxed, at 0 K", "program": "dft", "known_error": "In our tests of r²SCAN on semiconductors and insulators without moments, the bulk modulus was typically 6% from the measured one (167 crystals), and the shear modulus 4%, mostly too high (57)."}, "notes": ["The constants are the independent ones, in Voigt's notation, with x along a and y in the plane of a and b.", "The first three moduli are a polycrystal's, as Hill's means of Reuss's and Voigt's bounds, and they give the sound speeds and the Debye temperature. The hydrostatic bulk modulus is a single crystal's, in the limit of zero pressure. The minimum conductivity is Cahill's estimate of what vibrations alone would carry in the same solid fully disordered, at high temperature, and isn't the crystal's.", "An elastically stable crystal can still have unstable vibrations.", "The remaining notes are on the crystal's structure and ground state.", "The gap in r²SCAN is typically 20 to 30% too narrow, by our tests."], "structure": {"cell": {"a": 5.565, "b": 3.661, "c": 8.011, "beta": 109.86}, "sites": [["Y", "2e", 0.2186, 0.25, 0.1839], ["Mo", "2e", 0.1603, 0.25, 0.6749], ["N", "2e", 0.0766, 0.25, 0.8789], ["N", "2e", 0.497, 0.25, 0.7317], ["N", "2e", 0.9938, 0.25, 0.3905]], "relaxed_in": "r²SCAN", "starting_structure": "a calculated one from the Alexandria database"}, "values": {"bulk_modulus_GPa": 133, "shear_modulus_GPa": 50.7, "young_modulus_GPa": 135, "poisson_ratio": 0.33, "elastically_stable": true, "elastic_constants_GPa": {"C11": 184, "C12": 95.9, "C13": 92.0, "C22": 251, "C23": 113, "C33": 182, "C44": 83.1, "C55": 42.3, "C66": 38.3, "C15": 16.0, "C25": -4.7, "C35": -3.9, "C46": -7.8}, "density_g_per_cm3": 4.91, "hydrostatic_bulk_modulus_GPa": 131, "bulk_modulus_bounds_GPa": [131, 135], "shear_modulus_bounds_GPa": [47.6, 53.9], "universal_anisotropy_index": 0.69, "bulk_over_shear_modulus": 2.63, "young_moduli_along_x_y_z_GPa": [121, 169, 113], "linear_compressibilities_along_x_y_z_per_TPa": [3.3, 1.37, 2.96], "longitudinal_sound_speed_km_per_s": 6.4, "transverse_sound_speed_km_per_s": 3.22, "mean_sound_speed_km_per_s": 3.61, "debye_temperature_K": 432, "minimum_lattice_thermal_conductivity_W_per_m_K": 1.2}, "ground_state": {"method": "r²SCAN", "program": "dft", "energy_above_hull_meV_per_atom": 17, "magnetic_order": "none"}, "notes_on_the_results": {"notes": ["The remaining notes are on the crystal's structure and ground state.", "The crystal lies 17 meV per atom above another structure of this formula, one from the Materials Project in space group C2/c."]}, "run_times": {"this_property": ["r²SCAN relaxation in a fixed cell for the elastic constants, 9 runs (10 atoms, 120 k-points): from 8 s (3 steps) to 15 s (6 steps) on 16 vCPUs (AMD EPYC), summing to 1.8 min."]}}